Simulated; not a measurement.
{"formula": "Ag2AlSnSe4", "space_group": "I-4", "property": "Bader charges", "method": {"name": "r²SCAN+rVV10, with Bader's analysis of the density", "program": "our DFT code", "known_error": "In our tests on over 100 crystals, our DFT code's and VASP's mean charges of an element differed by 0.01 e in the median, and by about 0.3 e at most, in perchlorates, where our DFT code's match a calculation with all the electrons."}, "notes": ["A Bader charge is not an oxidation state: in a salt it's usually smaller, and in an alloy it also counts how the atoms share the space.", "Our own script averages the atoms' charges, and gives any maximum of the density on a bond between two like atoms of a non-metal or metalloid to those atoms.", "Electrons between the atoms, as in an electride, count as an atom's unless the density has a maximum there.", "The values leave out spin–orbit coupling."], "caution": "The crystal's structure or ground state is in some doubt; see the notes after the results.", "values": {"mean_charges_e": {"Ag": 0.33, "Al": 2.21, "Sn": 1.06, "Se": -0.98}, "mean_basin_volumes_Å3": {"Ag": 23.8, "Al": 6.5, "Sn": 25.8, "Se": 33.8}}, "structure": {"cell": {"a": 6.056, "c": 11.731}, "sites": [["Ag", "2a", 0, 0, 0], ["Ag", "2c", 0, 0.5, 0.25], ["Al", "2b", 0, 0, 0.5], ["Sn", "2d", 0, 0.5, 0.75], ["Se", "8g", 0.225, 0.2389, 0.3858]], "relaxed_in": "r²SCAN+rVV10", "starting_structure": "a calculated one from the Alexandria database"}, "ground_state": {"method": "r²SCAN+rVV10", "program": "our DFT code", "energy_above_hull_meV_per_atom": 106, "magnetic_order": "ferromagnetic", "kind_of_order_is_decided_in_this_method": false}, "notes_on_the_results": {"notes": ["The remaining notes are on the crystal's structure and ground state.", "The magnetic order is undecided, since no order with opposed spins was tried. DFT often gives a metal weak moments that the real one lacks, so this one's may not be real."]}, "run_times": {"this_property": ["Our DFT code, r²SCAN+rVV10 single point with Bader charges (8 atoms, 432 k-points, spin-polarised): 62 s on 16 vCPUs (AMD EPYC)."]}}